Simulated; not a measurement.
{"formula": "Ga4SbAs3", "space_group": "P-43m", "property": "point defect", "of": {"defect": "Sb on Ga's site"}, "method": {"name": "r²SCAN+rVV10 supercell at one k-point, searched from several starting structures in PBEsol, corrected for its size, and set against HSE06's band edges, with the energies of the states that are stable or nearly so from a larger supercell of 96 atoms", "program": "VASP 6.6.1, with our DFT code for the band edges and the permittivity, and pydefect 0.10.1 for the correction", "known_error": "This sort of defect wasn't checked systematically, but donors' levels deeper than 0.1 eV were 0.4 eV from measured ones on average, and anion vacancies' 0.6 eV; formation energies were 0.5 eV off for Schottky and Frenkel pairs, nearly all in halides, and a like calculation of neutral oxygen vacancies was 0.8 eV off; those tests had no larger supercell."}, "notes": ["Charges from +2 to 0 were calculated, in a supercell of 48 atoms whose images lie 10.0 Å apart. There, at one mean-value k-point, away from Γ, VASP relaxed nine defect structures with PBEsol, and then, with r²SCAN+rVV10, the best at each charge that the defect held. A relaxation stops, often at its first step in the second functional, once it is predicted to gain under 4 meV more in the first or 8 meV in the second, and that gain is counted. One that runs out of steps may have up to 50 meV left. The size correction (after Kumagai and Oba) uses a static permittivity of 13.4, from our DFT code's perturbation theory with r²SCAN. That functional gives this crystal a direct gap of only 0.49 eV, so the permittivity is a rough one, from a coarse k-mesh that avoids the points of high symmetry.", "Only the nearest neighbours are listed, so longer bonds may be left out.", "The remaining notes are on the crystal's structure and ground state.", "With spin–orbit coupling a gap in r²SCAN+rVV10 is usually too narrow, so it needn't be nearer the real one than the gap without."], "caution": "Some of these results are doubtful; see the notes after them.", "structure": {"cell": {"a": 5.764}, "sites": [["Ga", "4e", 0.2584, 0.2584, 0.2584], ["Sb", "1a", 0, 0, 0], ["As", "3c", 0, 0.5, 0.5]], "relaxed_in": "r²SCAN+rVV10", "starting_structure": "an ordered model of a disordered alloy, made by putting other elements into a structure from the Materials Project or the Crystallography Open Database and relaxing it with the learned potential PET-OMat"}, "values": {"host_band_gap_eV": 0.83, "stable_charges": [2, 1, 0], "further_charges_may_be_stable": true, "transition_levels": [{"charges": "+2/+1", "above_valence_band_eV": 0.32, "below_conduction_band_eV": 0.51}, {"charges": "+1/0", "above_valence_band_eV": 0.59, "below_conduction_band_eV": 0.23}], "formation_energy_with_fermi_level_at_valence_band_top_eV": {"+2": 0.95, "+1": 1.27, "0": 1.87}, "formation_energy_with_fermi_level_in_mid_gap_eV": 1.69, "growth_for_these_energies": {"favours_the_defect": "most", "chemical_potentials_from_elements_at_0_K_eV": {"Sb": 0.0, "Ga": -0.41}, "in_equilibrium_with": ["the phases into which the crystal would decompose, in its place", "elemental Sb", "solid GaAs from the Materials Project"]}, "opposite_growth": {"chemical_potentials_from_elements_at_0_K_eV": {"Sb": -0.41, "Ga": 0.0}, "in_equilibrium_with": ["the phases into which the crystal would decompose, in its place", "elemental Ga", "solid GaAs from the Materials Project"], "adds_to_formation_energy_eV": 0.83}, "unpaired_electrons": {"+2": 0, "+1": 1, "0": 0}, "capture_of_a_carrier": {"charge_before": 2, "captures": "electron", "zero_phonon_line_eV": 0.51, "relaxation_energy_eV": 0.23, "mean_phonon_energy_meV": 19, "huang_rhys_factor": 12.1, "classical_barrier_to_nonradiative_capture_eV": 0.08, "emission_peak_if_radiative_eV": 0.27, "emission_width_at_300_K_eV": 0.26}}, "ground_state": {"method": "r²SCAN+rVV10", "program": "our DFT code", "energy_above_hull_meV_per_atom": 29, "magnetic_order": "none"}, "notes_on_the_results": {"notes": ["Aligned by the mean electrostatic potential, HSE06's valence-band top lies 0.15 eV below r²SCAN+rVV10's, and its conduction-band bottom 0.24 eV above r²SCAN+rVV10's, whose gap is 0.45 eV with the supercell's settings. These values leave out spin–orbit coupling, which narrows the ground state's gap by 0.14 eV. Unless it is said below, a deep level stays put while those edges move, so its depth changes by that edge's shift.", "With r²SCAN+rVV10, VASP also relaxed the states that are stable or nearly so in a larger supercell, of 96 atoms whose images lie 14.1 Å apart, and corrected them likewise. That changed their energies by −0.04 eV at +2, −0.08 eV at +1 and −0.15 eV at 0. The results include those changes, while the structures, the relaxation that follows a capture and any other state's energy are the first cell's. Counting from the valence-band top, the first cell alone gave (+2/+1) at 0.36 eV; (+1/0) at 0.67 eV.", "At a charge of +2, it has 3 As at 2.63 Å and 1 Sb at 2.76 Å, where Ga had 3 As at 2.47 Å and 1 Sb at 2.58 Å. At a charge of +1, with one unpaired electron and 75% of the atoms' spin on three As and one Sb, it has 3 As at 2.69 to 2.72 Å and 1 Sb at 2.79 Å, where Ga had 3 As at 2.47 Å and 1 Sb at 2.58 Å. At a charge of 0, it has 3 As at 2.71 to 2.77 Å and 1 Sb at 2.83 Å, where Ga had 3 As at 2.47 Å and 1 Sb at 2.58 Å, and lies 0.4 Å off the site.", "These energies put the crystal 29 meV per atom above its competing phases of other formulas, which is within the functional's error, so it is taken as level with them, which narrows the chemical potentials' range or fixes them.", "At a charge of +2 the defect can capture an electron from the conduction-band bottom, which frees 0.51 eV. The atoms then move, by 3.7 amu^½ Å in mass-weighted distance, and give 0.23 eV to phonons, so the emission peaks at 0.27 eV. Of that relaxation, 0.02 eV is the correction for the cell's size, mostly for the ions' polarisation beyond it. The motion and its forces are only those within the cell. By the forces that set off that motion, the phonons' mean energy is 19 meV, and so the Huang–Rhys factor is 12. That makes the band 0.16 eV wide at half its height in the cold, and 0.26 eV at 300 K. The two states' parabolas cross 0.08 eV up, which is the classical barrier to capture without light. Any error in HSE06's gap passes into these energies. Stiff modes rule the phonons' mean energy, so the Huang–Rhys factor is a lower bound. In our tests in GaN, this method's emission peaks were 0.15 to 0.9 eV too low.", "No run was made at a negative charge, since the search stops where PBEsol shows no level of the defect's own for more electrons, so such a state isn't ruled out.", "The remaining notes are on the crystal's structure and ground state.", "In r²SCAN+rVV10, a gap as narrow as this crystal's is often half the real one, or less."]}, "run_times": {"this_property": ["Our DFT code, r²SCAN single point, 2 runs (8 atoms): 6 s (54 k-points) and 8 s (256 k-points) on 4 vCPUs (AMD EPYC).", "Our DFT code, r²SCAN single point with band energies, 3 runs (8 atoms): from 4 s (5×5×5 k-mesh, bands at 4 k-points) to 14 s (128 k-points, bands at 48 k-points) on 4 vCPUs (AMD EPYC), summing to 25 s.", "Our DFT code, HSE06 single point with band energies (8 atoms, 5×5×5 k-mesh, bands at 1 k-point): 26 s on 16 vCPUs (AMD EPYC).", "Our DFT code, r²SCAN DFPT permittivity and Born charges with their ground state (8 atoms, 54 k-points): 3.7 min on 4 vCPUs (Intel Xeon Platinum 8259CL).", "Our DFT code, r²SCAN DFPT Γ-point phonons with their ground state (8 atoms, 54 k-points): 6.3 min on 4 vCPUs (AMD EPYC 9R45).", "pydefect, finite-size charge corrections, 10 runs: 2 to 3 s each on 4 vCPUs (AMD EPYC), summing to 24 s.", "Its runs, timed or not, include those on the perfect crystal, and any on an element, but not those behind its hull of competing phases."]}}